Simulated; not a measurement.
{"formula": "YBiO4", "space_group": "P2/c", "property": "surface energy and band edges", "of": {"face": "(0 0 1)", "termination": "O, with O at 0.27 Å and YBi at 1.75 Å beneath it as cut"}, "method": {"name": "r²SCAN on a slab, with HSE06 for the band edges that are marked so", "program": "dft", "known_error": "In our tests on ten faces, ionisation energies were on average 0.4 eV off in HSE06 and 0.8 in r²SCAN, and up to 1.1 and 1.7 too low (MgO), and seven faces' affinities 0.3 and 0.4 eV off on average, and up to 0.9 and 1.2; the surface energy is untested."}, "notes": ["The band edges are the crystal's own, and leave out the face's states in the gap.", "The cut isn't flat, but goes round some atoms.", "The cut breaks 13.8 Bi–O (2.03 to 2.08 Å) and 13.8 Y–O (2.33 to 2.47 Å) bonds per nm², for the two new faces together.", "The slab is bare and stoichiometric. A learned potential (PET-OMat) chose its cut and starting positions, from which r²SCAN relaxed it, with its middle held. A reconstruction may have been missed.", "The remaining notes are on the crystal's structure and ground state.", "The gap in r²SCAN is typically 20 to 30% too narrow, by our tests."], "caution": "Some of these results are doubtful; see the notes after them.", "structure": {"cell": {"a": 5.251, "b": 5.509, "c": 5.469, "beta": 94.39}, "sites": [["Y", "2e", 0, 0.2341, 0.25], ["Bi", "2f", 0.5, 0.7147, 0.25], ["O", "4g", 0.2442, 0.0593, 0.5709], ["O", "4g", 0.2529, 0.4508, 0.9779]], "relaxed_in": "r²SCAN", "starting_structure": "a calculated one, made by putting other elements into a structure from the Materials Project or the Crystallography Open Database and relaxing it with the learned potential PET-OMat", "slab": {"atoms": 36, "thickness_A": 16.4, "surface_cell": {"a": 5.25, "b": 5.51, "gamma": 90.0}}}, "values": {"surface_energy_J_per_m2": 1.46, "ionisation_energy_eV": 7.1, "electron_affinity_eV": 5.92, "ionisation_energy_hse06_eV": 7.87, "electron_affinity_hse06_eV": 5.71, "gap_at_face_eV": 0.28, "filled_surface_states_above_valence_top_eV": 0.9, "tensile_surface_stress_averaged_over_directions_N_per_m": -0.9, "outer_atoms_move_out_from_slab_middle_A": {"O": -1.22}}, "ground_state": {"method": "r²SCAN", "program": "dft", "energy_above_hull_meV_per_atom": 0, "magnetic_order": "none"}, "notes_on_the_results": {"notes": ["Relaxing forms new O–O bonds of 1.48 Å.", "It moves O atoms by up to 1.9 Å, so the values are of a face that has rearranged, and may no longer end as it was cut.", "The surface stress isn't converged with thickness: a thinner slab gives -1.6 N/m.", "The values leave out spin–orbit coupling, which takes the crystal's gap from 1.18 to 1.21 eV, and can move both band edges.", "Another cut of this face gives 1.32 J/m²."]}, "run_times": {"this_property": ["The learned potential PET-OMat, first guess at the structure, which DFT may not use (12 atoms): 10 s on 4 vCPUs (AMD EPYC).", "The learned potential PET-OMat, screening and relaxations of candidate slabs, 3 runs (at most 128 atoms): from 59 s (1 face) to 5.7 min (12 faces) on 16 vCPUs, summing to 8.2 min.", "r²SCAN relaxation in a fixed cell, 8 runs (cell with vacuum): from 12 s (24 atoms, 12 k-points, 7 steps) to 54 s (72 atoms, 8 k-points, 7 steps) on 16 vCPUs (AMD EPYC), summing to 4.3 min.", "r²SCAN single point, 9 runs (cell with vacuum): from 9 s (36 atoms, 16 k-points) to 44 s (72 atoms, 16 k-points) on 16 vCPUs (AMD EPYC), summing to 3.4 min.", "r²SCAN single point, 6 runs: from 10 s (12 atoms, 80 k-points) to 21 s (24 atoms, 12 k-points, cell with vacuum) on 4 vCPUs (AMD EPYC), summing to 94 s.", "r²SCAN single point, 2 runs (12 atoms): 10 s (80 k-points) and 24 s (192 k-points) on 4 vCPUs (Intel Xeon).", "r²SCAN single point with band energies, 4 runs (cell with vacuum): from 26 s (36 atoms, 16 k-points, bands at 38 k-points) to 80 s (72 atoms, 16 k-points, bands at 20 k-points) on 16 vCPUs (AMD EPYC), summing to 3.5 min.", "r²SCAN single point with band energies, 2 runs (12 atoms, bands at 1 k-point): 7 s (54 k-points) and 10 s (90 k-points) on 4 vCPUs (AMD EPYC).", "HSE06 single point with band energies (12 atoms, 90 k-points, bands at 1 k-point): 16 s on 16 vCPUs (AMD EPYC).", "HSE06 single point, 4 runs (cell with vacuum): from 25 s (24 atoms, 9 k-points) to 1.9 min (48 atoms, 9 k-points) on 16 vCPUs (AMD EPYC), summing to 4.5 min.", "Together these used 6.6 vCPU-hours.", "These runs were for 4 cuts of its faces together."]}}